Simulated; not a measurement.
{"material": "amorphous Al₅₈Si₂₂Sr₂₀ oxide", "nominal_atomic_percent": {"Al": 23.11, "O": 60.16, "Si": 8.76, "Sr": 7.97}, "how_its_cells_were_made": "The learned potential PET-MAD-S 1.6 cooled 6 melts of about 102 atoms (starting temperature 3700 to 4500 K) at 81 to 99 K/ps, with its pressure corrected to DFT's, to 45% of their starting temperature, and then to 300 K in a few ps. VASP, in r²SCAN+rVV10 without spin, then relaxed each glass's atoms and volume at 0 K. Springs kept the hot anions from pairing. So fast a quench leaves more disorder than a real glass has, and the composition may really crystallise or unmix.", "cell": "Number 3 of 6. One cell's values scatter about the glass's.", "atoms_in_the_cell": {"Al": 22, "O": 59, "Si": 9, "Sr": 8}, "structure": {"method": "A learned potential's quench, last relaxed in r²SCAN+rVV10 by our DFT code.", "cubic_cell_side_angstrom": 10.941, "positions_angstrom": {"Al": [[3.51, 4.83, 7.65], [9.36, 9.89, 7.27], [5.54, 9.76, 3.27], [9.56, 5.59, 2.16], [7.4, 8.38, 5.39], [0.63, 0.31, 7.73], [1.2, 4.56, 2.26], [5.46, 0.91, 7.71], [3.49, 10.12, 8.96], [3.28, 7.93, 3.99], [1.19, 8.06, 8.04], [8.27, 1.72, 0.33], [10.87, 5.45, 9.1], [1.34, 3.19, 7.19], [7.43, 2.97, 3.92], [2.74, 1.8, 2.43], [10.37, 2.39, 2.96], [5.71, 3.9, 6.16], [0.69, 5.68, 6.08], [8.53, 5.59, 5.05], [2.69, 1.78, 8.91], [2.9, 9.77, 1.41]], "O": [[6.39, 9.4, 9.99], [0.71, 6.96, 9.3], [9.83, 0.62, 7.36], [2.73, 1.52, 4.14], [5.9, 2.39, 6.97], [1.26, 2.73, 2.07], [9.12, 5.37, 9.02], [6.58, 3.77, 2.56], [7.84, 6.82, 6.03], [2.31, 0.4, 1.49], [4.42, 10.41, 7.34], [7.32, 4.13, 5.33], [9.02, 2.39, 4.18], [10.4, 4.15, 2.6], [2.62, 5.33, 6.13], [2.82, 8.53, 8.57], [4.32, 1.06, 9.08], [10.12, 5.11, 5.47], [3.89, 9.1, 2.78], [9.49, 1.58, 1.59], [3.1, 5.07, 9.37], [10.38, 8.9, 2.75], [8.41, 9.18, 8.54], [1.61, 7.76, 3.61], [1.48, 0.32, 6.15], [6.98, 0.44, 8.36], [0.57, 4.27, 10.25], [2.06, 4.79, 3.76], [3.94, 9.68, 10.82], [6.71, 5.08, 9.98], [6.01, 10.1, 1.6], [0.2, 6.41, 1.91], [6.82, 8.62, 3.73], [0.86, 2.03, 8.38], [8.64, 5.49, 0.71], [8.5, 0.15, 10.49], [5.2, 10.47, 4.83], [3.41, 8.67, 5.54], [6.56, 1.9, 0.71], [4.12, 6.4, 3.98], [0.83, 7.33, 6.48], [1.64, 8.58, 1.16], [1.98, 0.11, 9.06], [2.68, 2.72, 10.41], [4.52, 3.99, 4.89], [2.42, 5.0, 0.96], [3.04, 3.09, 7.64], [0.58, 4.7, 7.6], [0.15, 9.48, 7.71], [5.2, 5.07, 7.4], [4.31, 2.4, 1.93], [5.99, 8.58, 6.47], [8.81, 9.46, 5.64], [0.81, 2.77, 5.62], [5.3, 7.6, 0.61], [8.54, 3.12, 10.25], [6.57, 1.46, 3.36], [8.43, 6.03, 3.38], [0.16, 0.92, 3.88]], "Si": [[3.38, 5.08, 4.62], [2.16, 4.25, 10.49], [5.89, 2.31, 2.13], [5.5, 9.17, 0.37], [1.35, 1.38, 4.92], [8.25, 4.73, 10.27], [7.61, 10.32, 9.38], [4.72, 9.49, 6.01], [0.63, 7.94, 2.3]], "Sr": [[8.73, 10.62, 3.2], [0.45, 9.25, 5.08], [2.94, 7.18, 10.6], [6.27, 6.24, 2.35], [0.51, 1.37, 0.08], [5.33, 3.19, 9.95], [6.9, 6.93, 8.3], [9.23, 2.8, 6.65]]}}, "density": {"method": "The volume that VASP's r²SCAN+rVV10 gave after the learned potential's quench.", "known_error": "It was 4% from the measured density (root mean square) in 45 oxide glasses and dense films.", "g_per_cm3": 3.16}, "thermal_conductivity": {"method": "Calculated by the harmonic theory of Allen and Feldman, in r²SCAN+rVV10 without spin, by our plane-wave PAW DFT code. That relaxed the cell's atoms again at its volume, to 0.003 eV/Å, and found its force constants by perturbation theory, at 500 eV and Γ. They were interpolated to 4×4×4 wavevectors, with the long-ranged forces of the Born charges. A mode's diffusivity sums its couplings to the others by the heat flux, and we gave that sum's delta function a Gaussian's standard deviation of 1.4 meV, which is four spacings of the lower half of the modes. The modes have Bose–Einstein statistics, and the structure is frozen at every temperature. Anharmonicity, the long free paths of sound waves, any electrons' heat and a film's interfaces are left out.", "known_error": "It usually reads low, and it failed its check on films. For about 55 bulk oxide glasses at room temperature, it gave a median 0.8 of the measured value, and 0.65 to 1.1 for eight in ten. About a quarter of those were measured as diffusivities, which we multiplied by our own heat capacities. For 19 oxide and nitride films the median was 0.8 too, but that range was 0.5 to 1.6, and it predicted the changes between one laboratory's films no better than assuming none. In–Zn and In–Ga–Zn oxides read 0.45 to 0.75, and no oxide of Hf or Zr could be checked. Other temperatures are nearly unchecked, and the cold values can be much lower still, as Si₃N₄'s was at 100 K.", "cautions": ["Some of these results are doubtful; see the notes after them."], "at_300_k_w_per_m_k": 0.866, "along_x_y_and_z_at_300_k_w_per_m_k": [0.908, 0.8, 0.891], "by_temperature_w_per_m_k": {"100 K": 0.426, "150 K": 0.595, "200 K": 0.715, "250 K": 0.802, "300 K": 0.866, "400 K": 0.951, "500 K": 1.0, "600 K": 1.03}, "notes_on_the_results": {"cautions": ["In this cell, some interpolated modes away from Γ are imaginary, and are left out."]}}, "dielectric_response": {"method": "Perturbation theory in r²SCAN+rVV10 by our DFT code, on a shifted 2×2×2 mesh, with the ions' part from the harmonic modes at Γ. One soft mode can dominate that part in a cell.", "known_error": "These weren't themselves checked against measurements. In 356 oxide cells both constants were a median 2% above those of a method in VASP, whose static constant erred by about 25% against measured oxides. That one was 1.6 to 1.8 times too high for five of nine films with much La or Zr, and only 0.4 to 0.6 of the four highest measured constants, those of Nb₂O₅, SrTa₂O₆, LaLuO₃ and a bismuth borate.", "electronic_dielectric_constant": 2.62, "static_dielectric_constant": 14.2, "mean_born_charges_e": {"Al": 2.61, "O": -1.76, "Si": 2.99, "Sr": 2.45}}, "run_times": ["r²SCAN+rVV10 relaxation, perturbation theory with a field and Allen–Feldman sums in our DFT code (98 atoms): 377 s on 16 vCPUs (AMD EPYC)."]}